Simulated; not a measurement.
{"formula": "C17H23Cl2N3O2Zn", "space_group": "P1", "property": "Bader charges", "method": {"name": "r²SCAN+rVV10, with Bader's analysis of the density", "program": "our DFT code", "known_error": "In our tests on over 100 crystals, our DFT code's and VASP's mean charges of an element differed by 0.01 e in the median, and by about 0.3 e at most, in perchlorates, where our DFT code's match a calculation with all the electrons."}, "notes": ["Sites are numbered by element in the order of the structure's list, and are given only where an element's atoms differ by 0.05 e or more.", "A Bader charge is not an oxidation state: in a salt it's usually smaller, and in an alloy it also counts how the atoms share the space.", "Our own script averages the atoms' charges, and gives any maximum of the density on a bond between two like atoms of a non-metal or metalloid to those atoms.", "The remaining notes are on the crystal's structure and ground state.", "In a crystal of molecules, the gap in r²SCAN+rVV10 was typically 35 to 45% narrower than by G₀W₀ in our tests."], "structure": {"cell": {"a": 7.337, "b": 8.311, "c": 8.531, "alpha": 113.54, "beta": 97.68, "gamma": 101.83}, "sites": [["N", "1a", 0, 0, 0], ["N", "1a", 0.1818, 0.7454, 0.882], ["N", "1a", 0.4445, 0.8314, 0.7201], ["H", "1a", 0.0642, 0.5586, 0.4627], ["H", "1a", 0.0383, 0.277, 0.8865], ["H", "1a", 0.1127, 0.179, 0.4364], ["H", "1a", 0.1407, 0.363, 0.1897], ["H", "1a", 0.2576, 0.1487, 0.2825], ["H", "1a", 0.3016, 0.3628, 0.4609], ["H", "1a", 0.2596, 0.777, 0.3887], ["H", "1a", 0.3184, 0.3607, 0.7743], ["H", "1a", 0.3785, 0.7978, 0.2279], ["H", "1a", 0.3918, 0.6219, 0.29], ["H", "1a", 0.4467, 0.1164, 0.6123], ["H", "1a", 0.5405, 0.1308, 0.4376], ["H", "1a", 0.6046, 0.5721, 0.4543], ["H", "1a", 0.6178, 0.9846, 0.1121], ["H", "1a", 0.6934, 0.8815, 0.426], ["H", "1a", 0.6986, 0.1883, 0.6401], ["H", "1a", 0.7268, 0.9639, 0.7389], ["H", "1a", 0.8085, 0.6858, 0.6369], ["H", "1a", 0.7945, 0.0687, 0.3129], ["H", "1a", 0.8198, 0.1728, 0.0239], ["H", "1a", 0.8759, 0.3743, 0.4409], ["H", "1a", 0.8583, 0.467, 0.2877], ["H", "1a", 0.8522, 0.505, 1.004], ["Zn", "1a", 0.2451, 0.9847, 0.8477], ["C", "1a", 0.0343, 0.7036, 0.9485], ["C", "1a", 0.0546, 0.2974, 0.2548], ["C", "1a", 0.0789, 0.4108, 0.8888], ["C", "1a", 0.1878, 0.2431, 0.3645], ["C", "1a", 0.2356, 0.4556, 0.8235], ["C", "1a", 0.2805, 0.6246, 0.8205], ["C", "1a", 0.3887, 0.7644, 0.34], ["C", "1a", 0.4304, 0.6869, 0.7432], ["C", "1a", 0.5638, 0.0945, 0.5469], ["C", "1a", 0.5684, 0.896, 0.482], ["C", "1a", 0.6078, 0.851, 0.6385], ["C", "1a", 0.6568, 0.6688, 0.5936], ["C", "1a", 0.7691, 0.0124, 0.1702], ["C", "1a", 0.9042, 0.1287, 0.1065], ["C", "1a", 0.9576, 0.4316, 0.3674], ["C", "1a", 0.9475, 0.8533, 0.0181], ["C", "1a", 0.9755, 0.5355, 0.9528], ["O", "1a", 0.5518, 0.5879, 0.6916], ["O", "1a", 0.8168, 0.8383, 0.1098], ["Cl", "1a", 0.0627, 0.9698, 0.6077], ["Cl", "1a", 0.4638, 0.246, 0.0389]], "relaxed_in": "r²SCAN+rVV10", "starting_structure": "a measured one from the Crystallography Open Database"}, "values": {"mean_charges_e": {"N": -1.28, "H": 0.04, "Zn": 1.23, "C": 0.31, "O": -1.12, "Cl": -0.69}, "charges_of_unlike_sites_e": {"N1": -1.25, "N2": -1.34, "N3": -1.25, "H1": 0.02, "H2": 0.11, "H3": 0.02, "H4": 0.01, "H5": 0.02, "H6": 0.01, "H7": 0.04, "H8": 0.14, "H9": -0.01, "H10": 0.01, "H11": 0.03, "H12": 0.0, "H13": 0.06, "H14": 0.06, "H15": 0.02, "H16": -0.01, "H17": 0.05, "H18": 0.08, "H19": 0.07, "H20": 0.04, "H21": -0.01, "H22": 0.01, "H23": 0.12, "C1": 0.57, "C2": 0.07, "C3": 0.0, "C4": -0.04, "C5": 0.03, "C6": 0.56, "C7": -0.04, "C8": 1.35, "C9": -0.02, "C10": 0.07, "C11": 0.34, "C12": 0.38, "C13": 0.39, "C14": 0.34, "C15": -0.03, "C16": 1.36, "C17": 0.01}, "mean_basin_volumes_Å3": {"N": 13.0, "H": 6.5, "Zn": 11.1, "C": 8.6, "O": 15.1, "Cl": 33.1}}, "ground_state": {"method": "r²SCAN+rVV10", "program": "our DFT code", "energy_above_hull_meV_per_atom": 170, "magnetic_order": "none"}, "notes_on_the_results": {"notes": ["The basins leave out 3% of the cell, where the density is under 0.001 electrons per bohr³.", "The remaining notes are on the crystal's structure and ground state.", "Its volume ends 6% smaller than in the measured structure from which it began. The calculation leaves out thermal and zero-point expansion."]}, "run_times": {"this_property": ["Our DFT code, r²SCAN+rVV10 single point with Bader charges (48 atoms, 96 k-points): 46 s on 16 vCPUs (AMD EPYC)."]}}